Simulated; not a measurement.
{"formula": "ZnAlON", "space_group": "Pca2_1", "property": "Bader charges", "method": {"name": "r²SCAN, with Bader's analysis of the density", "program": "our DFT code", "known_error": "In our tests on over 100 crystals, our DFT code's and VASP's mean charges of an element differed by 0.01 e in the median, and by about 0.3 e at most, in perchlorates, where our DFT code's match a calculation with all the electrons."}, "notes": ["A Bader charge is not an oxidation state: in a salt it's usually smaller, and in an alloy it also counts how the atoms share the space.", "Our own script averages the atoms' charges, and gives any maximum of the density on a bond between two like atoms of a non-metal or metalloid to those atoms.", "The remaining notes are on the crystal's structure and ground state.", "The gap in r²SCAN is typically 20 to 30% too narrow, by our tests."], "structure": {"cell": {"a": 5.38, "b": 7.073, "c": 5.049}, "sites": [["Zn", "4a", 0.1588, 0.0651, 0], ["Al", "4a", 0.0774, 0.6168, 0.1065], ["O", "4a", 0.1296, 0.5533, 0.7621], ["N", "4a", 0.0265, 0.1465, 0.6612]], "relaxed_in": "r²SCAN", "starting_structure": "a calculated one from the Open Quantum Materials Database"}, "values": {"mean_charges_e": {"Zn": 1.05, "Al": 2.54, "O": -1.75, "N": -1.84}, "mean_basin_volumes_Å3": {"Zn": 12.0, "Al": 3.7, "O": 16.1, "N": 16.2}}, "ground_state": {"method": "r²SCAN", "program": "our DFT code", "energy_above_hull_meV_per_atom": 65, "magnetic_order": "none"}, "notes_on_the_results": {"notes": ["The remaining notes are on the crystal's structure and ground state.", "The crystal lies 65 meV per atom above another structure of this formula, one from OQMD in space group Pmc2_1."]}, "run_times": {"this_property": ["Our DFT code, r²SCAN single point with Bader charges (16 atoms, 200 k-points): 34 s on 4 vCPUs (AMD EPYC)."]}}